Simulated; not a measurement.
{"formula": "MnGa2S4", "space_group": "Pm", "property": "refractive index and optical absorption", "method": {"name": "r²SCAN by independent particles, moved to HSE06's gap, without excitons, local fields, phonons or spin–orbit coupling", "program": "dft", "known_error": "We have no test on magnets, and in our tests on 54 other crystals with direct gaps over 1.2 eV, it missed the refractive index measured below the gap by 3% on average."}, "notes": ["In a magnet one shift for all transitions is crude, and those within an ion's own shell, which colour many such crystals, are missing.", "The onsets share the error of HSE06's gap. In our tests on eight chalcogenides of divalent manganese, HSE06 missed the measured gap by 0.3 eV on average, and was about 1 eV too narrow in the one oxide.", "The remaining notes are on the crystal's structure and ground state.", "r²SCAN can choose the wrong magnetic order, or give one to a crystal that really has none."], "caution": "The crystal's structure or ground state is in some doubt; see the notes after the results.", "structure": {"cell": {"a": 6.178, "b": 3.668, "c": 6.749, "beta": 89.73}, "sites": [["Mn", "1a", 0, 0, 0], ["Ga", "1b", 0.0244, 0.5, 0.484], ["Ga", "1b", 0.4738, 0.5, 0.7949], ["S", "1a", 0.3898, 0, 0.9881], ["S", "1a", 0.8683, 0, 0.3342], ["S", "1b", 0.3813, 0.5, 0.4818], ["S", "1b", 0.8624, 0.5, 0.8045]], "relaxed_in": "r²SCAN", "starting_structure": "a calculated one from the Materials Project"}, "values": {"refractive_index_at_long_wavelengths": 2.34, "electronic_permittivity": 5.46, "refractive_index_at_589_nm": 2.46, "refractive_index_at_589_nm_by_polarisation": {"at 37° from c": 2.45, "along b": 2.46, "at 37° from a": 2.48}, "birefringence_at_long_wavelengths": 0.04, "birefringence_at_589_nm": 0.035, "abbe_number": null, "onset_of_direct_absorption_at_1_per_μm_eV": 3.12, "onset_above_band_gap_eV": 0.87, "onset_of_direct_absorption_at_10_per_μm_eV": 3.68, "direct_absorption_at_589_nm_per_μm": 0, "efficiency_of_an_ideal_solar_cell_0.5_μm_thick_by_direct_absorption_percent": 9.0}, "ground_state": {"method": "r²SCAN", "program": "dft", "energy_above_hull_meV_per_atom": 50, "magnetic_order": "antiferromagnetic"}, "notes_on_the_results": {"notes": ["Every transition is moved up by 0.74 eV, which makes the least direct gap 2.25 eV, as in HSE06. That is also its band gap.", "The transition across r²SCAN's least direct gap is weak: its Kane energy 2|p|²/m is 0.28 eV, as a mean over polarisations. The first transition at that point whose mean Kane energy is 1 eV or more lies 0.86 eV higher.", "Direct absorption that is under 1 per μm, but can still matter in a thick piece, begins at the least direct gap of 2.25 eV.", "Some polarisation reaches 1 per μm at 2.31 eV, and at 3.22 eV all of them do, a spread of 0.92 eV. The first polarisation lies along b and the last along b, 0° apart. In between, the strongest absorption falls back to 0.85 per μm, at 3.01 eV.", "Up to 9 eV, the mean ε₂, smoothed by 0.1 eV, has peaks of 8.4 at 6.3 eV and 8.4 at 7.2 eV.", "The mean index rises by 0.1031 from 656 to 486 nm, for an Abbe number of 14.2, which doesn't count, since the crystal absorbs at or near those wavelengths.", "Sunlight (AM1.5G) offers 9.8 mA/cm² above the band gap of 2.25 eV, of which a film 500 nm thick on a mirror, with no reflection at its front, absorbs 5.1. With only the radiative loss of a perfect absorber with that gap, a film's efficiency would be 9.0%.", "The remaining notes are on the crystal's structure and ground state.", "The crystal lies 50 meV per atom above another structure of this formula, one from the Materials Project in space group I-4.", "Without a U, the gap in r²SCAN of a compound with moments on an open d shell can be several times too narrow."]}, "run_times": {"this_property": ["HSE06 single point with band energies (14 atoms, 24 k-points, bands at 6 k-points, spin-polarised): 20 s on 16 vCPUs (AMD EPYC).", "r²SCAN single point with independent-particle optics (14 atoms, 128 k-points, 133 bands, k·p interpolation between the k-points, spin-polarised): 1.8 min on 16 vCPUs (Intel Xeon).", "r²SCAN single point with independent-particle optics (14 atoms, 128 k-points, 1 k-point for the optics, 34 empty bands, spin-polarised): 30 s on 16 vCPUs (AMD EPYC).", "Together these used 43 vCPU-minutes."]}}